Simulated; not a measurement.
{"formula": "Rb3PuO4(OH)2·H2O", "space_group": "P2_1/c", "property": "relaxed structure and formation energy", "method": {"name": "r²SCAN", "program": "dft", "known_error": "On compounds of Pa to Cm in our tests, with or without rVV10, it missed over 50 measured formation enthalpies by 0.07 to 0.08 eV per atom and 147 volumes by 2.2% on average."}, "notes": ["A learned potential took the relaxation's first steps, and DFT finished it. No distortion of lower symmetry was looked for, except any that an order of spins or orbitals brings, so the crystal may be unstable against one.", "The values with spin–orbit coupling rest on a further run, with no atom moved and the spins started along c. All the others leave it out. With Pa to Cm we haven't tested the coupling's effect on the formation energy against measurement, and it can differ much between functionals and between programs.", "The hull is built from a list of measured and predicted phases of these elements, in the same method. Most of those were relaxed by a learned potential and then loosely by DFT, which in a few left the potential's cell as it was.", "In our tests the cohesive energies of Th to Cm missed by up to 1 eV per atom.", "The density takes Pu's mass number as 244.", "The formation energy leaves out zero-point energy, which matters with so much hydrogen.", "A label such as Rb1 counts that element's sites, in the structure's order.", "The formation energy is relative to bcc Rb, distorted δ-Pu (not its usual form, antiferromagnetic in r²SCAN, unlike the real metal), O₂ molecules and H₂ molecules.", "Our list of phases has no other structure of this formula, so none was compared.", "A partly filled 5f shell has several states in r²SCAN, and a calculation can end in one that is up to 0.1 eV per atom above the lowest, with another gap and another ranking of the magnetic orders.", "The moments on plutonium are the spins alone, without the orbital moment, which opposes the spin and is usually as large or larger. The real moments on plutonium, and their order, may be quite different, or they may vanish.", "Plutonium has no stable isotope, so this crystal is radioactive.", "With spin–orbit coupling a gap in r²SCAN is usually too narrow, so it needn't be nearer the real one than the gap without.", "r²SCAN can choose the wrong magnetic order, or give one to a crystal that really has none."], "caution": "Some of these results are doubtful; see the notes after them.", "structure": {"cell": {"a": 6.419, "b": 11.247, "c": 13.502, "beta": 116.8}, "sites": [["Rb", "4e", 0.0091, 0.2207, 0.2439], ["Rb", "4e", 0.261, 0.6222, 0.0536], ["Rb", "4e", 0.4585, 0.5395, 0.632], ["Pu", "4e", 0.3708, 0.2053, 0.5922], ["O", "4e", 0.0469, 0.1665, 0.0087], ["O", "4e", 0.0609, 0.0189, 0.8621], ["O", "4e", 0.1993, 0.1094, 0.6418], ["O", "4e", 0.2591, 0.1166, 0.4597], ["O", "4e", 0.3136, 0.5738, 0.8234], ["O", "4e", 0.4583, 0.6983, 0.4572], ["O", "4e", 0.4852, 0.2088, 0.2258], ["H", "4e", 0.014, 0.1125, 0.056], ["H", "4e", 0.0611, 0.0775, 0.9185], ["H", "4e", 0.0804, 0.5399, 0.7081], ["H", "4e", 0.299, 0.5135, 0.8711]], "relaxed_in": "r²SCAN", "before_relaxation": {"source": "a calculated one from the Materials Project", "space_group": "P2_1/c", "cell": {"a": 6.622, "b": 11.527, "c": 13.703, "beta": 118.04}, "sites": [["Rb", "4e", 0.0122, 0.2211, 0.2437], ["Rb", "4e", 0.2598, 0.6213, 0.0538], ["Rb", "4e", 0.466, 0.5368, 0.6372], ["Pu", "4e", 0.3724, 0.2069, 0.5912], ["O", "4e", 0.0531, 0.1687, 0.0019], ["O", "4e", 0.0602, 0.0158, 0.862], ["O", "4e", 0.1975, 0.1153, 0.6397], ["O", "4e", 0.2647, 0.1133, 0.4604], ["O", "4e", 0.3146, 0.5798, 0.8179], ["O", "4e", 0.4541, 0.7012, 0.4572], ["O", "4e", 0.483, 0.2029, 0.2236], ["H", "4e", 0.0208, 0.1181, 0.0508], ["H", "4e", 0.0704, 0.0764, 0.9187], ["H", "4e", 0.0823, 0.5405, 0.7075], ["H", "4e", 0.305, 0.5222, 0.8685]]}}, "values": {"formation_energy_eV_per_atom": -1.813, "energy_above_hull_meV_per_atom": 0, "cohesive_energy_eV_per_atom": 4.13, "band_gap_eV": 2.36, "gap_is_direct": false, "least_direct_gap_eV": 2.39, "density_g_per_cm3": 4.71, "volume_Å3_per_atom": 14.5, "magnetic_order": "ferromagnetic", "kind_of_order_is_decided_in_this_method": false, "net_moment_μB_per_formula_unit": 1.0, "formation_energy_with_spin_orbit_eV_per_atom": -1.846, "band_gap_with_spin_orbit_eV": 1.89, "dimensions_of_bonding": 3, "is_polar": false, "nearest_neighbours_Å": {"O–H": 0.97, "Pu–O": 1.87, "Rb–O": 2.85}, "neighbours": {"Rb1": "9 O at 2.87 to 3.35 Å [2 more O at 3.70 to 3.75 Å]", "Rb2": "10 O at 2.85 to 3.32 Å", "Rb3": "11 O at 2.95 to 3.44 Å", "Pu": "6 O (4 at 1.87 to 1.89 and 2 at 2.35 to 2.36 Å) [PuO₆ octahedron, uneven bonds]", "O1 and O5": "1 H at 0.97 Å, 1 Pu at 2.35 to 2.36 Å and 4 Rb at 2.96 to 3.35 Å", "O2": "2 H at 1.00 and 1.01 Å (105° apart) and 5 Rb at 2.99 to 3.44 Å", "O3, O4 and O6": "1 Pu at 1.87 to 1.89 Å and 4 Rb at 2.87 to 3.26 Å", "O7": "1 Pu at 1.88 Å and 5 Rb at 2.85 to 3.35 Å", "H1": "1 O at 0.97 Å, facing 1 O at 2.03 Å (O–H···O 172°)", "H2 and H3": "1 O at 1.00 to 1.01 Å, facing 1 O at 1.61 to 1.65 Å (O–H···O 176 to 180°)", "H4": "1 O at 0.97 Å, facing 1 O at 1.98 Å (O–H···O 176°)"}, "shortest_distances_of_other_pairs_Å": {"Rb–Pu": 3.74, "Rb–Rb": 3.94}, "lowest_mixture_of_other_formulas": [{"formula": "RbOH·H2O", "space_group": "Cmc2_1", "share_of_atoms": 0.533, "formation_energy_eV_per_atom": -1.292, "structure_is_from": "the Materials Project"}, {"formula": "Rb2PuO4", "space_group": "I4/mmm", "share_of_atoms": 0.311, "formation_energy_eV_per_atom": -2.46, "structure_is_from": "the Materials Project"}, {"formula": "RbPuO4", "space_group": "P2_1/c", "share_of_atoms": 0.133, "formation_energy_eV_per_atom": -2.411, "structure_is_by_analogy": true}, {"formula": "O2", "space_group": "C2/m", "share_of_atoms": 0.022, "formation_energy_eV_per_atom": -0.028, "structure_is_from": "the Materials Project"}], "energy_above_that_mixture_meV_per_atom": -37}, "notes_on_the_results": {"notes": ["Another state ties with parallel spins, which are shown by convention.", "The lowest orders that were compared lie within 1 meV per magnetic atom of each other, so in this method the crystal would order only below about 10 K, if at all, unless other pairs of spins couple more strongly.", "The relaxed crystal is itself among the listed phases, one from the Materials Project, and the Materials Project or the COD lists a sample in its space group.", "The magnetic order is undecided, since the lowest states are too close to rank with confidence.", "The band gap runs from the top of the valence bands at the zone-boundary point k = (0.5, 0, 0) in the minority spin to the bottom of the conduction bands at the zone-boundary point k = (0.5, 0.5, −0.5) in the other. The least direct gap within one spin lies at the zone-boundary point k = (0.5, 0, 0). r²SCAN puts the filled 5f levels of plutonium too high and the empty ones too low, so the real gap may be much wider than r²SCAN's, as it was by 1.5 to 2 eV in our tests of three dioxides. Here k is in the reciprocal axes of the conventional cell.", "Its band edges weren't searched for again with spin–orbit coupling, so its gap with that may be too wide."]}, "run_times": {"relaxation_and_ground_state": ["The learned potential PET-OMat, first guess at the structure, which DFT may not use (60 atoms): 16 s on 4 vCPUs (AMD EPYC).", "r²SCAN single point, 34 runs: from 19 s (60 atoms, 12 k-points, light settings) to 5.5 min (60 atoms, 54 k-points, spin-polarised) on 16 vCPUs, summing to 72 min.", "r²SCAN relaxation (60 atoms, 12 k-points, spin-polarised, 9 steps): 5.6 min on 16 vCPUs (AMD EPYC).", "r²SCAN single point with band energies, 3 runs (60 atoms, spin-polarised): from 74 s (12 k-points, bands at 16 k-points) to 3.9 min (54 k-points, bands at 60 k-points) on 16 vCPUs (AMD EPYC), summing to 8.6 min.", "r²SCAN+SOC single point with band energies (60 atoms, 12 k-points, bands at 16 k-points): 14 min on 16 vCPUs (AMD EPYC).", "Together these used 27 vCPU-hours."]}}